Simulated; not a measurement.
{"formula": "La2Pt4InSi3", "space_group": "P-4m2", "property": "optical response and colour of a metal", "method": {"name": "r²SCAN", "program": "dft", "known_error": "In our tests on 21 metals, its reflectance near 633 nm missed the measured one by 4 percentage points in the median, but by 19 to 28 in copper, TiN and AuAl₂, and in an earlier test by 38 in VN."}, "notes": ["The spectrum is that of independent particles, without local fields or spin–orbit coupling. The free electrons' damping isn't calculated, but taken as 0.1 eV. The transitions between bands are smeared by 0.1 eV, and their lifetimes, which would smooth peaks and dips, are left out.", "A reflectance is a flat surface's at normal incidence, and the colour is that of its mirror reflection in daylight. They and ε are means over polarisations. The film is free-standing and has that mean ε, and the sunlight is AM1.5G. The sphere is far smaller than the wavelength, and a value for a range is a mean over photon energy. The dip is the lowest clear local minimum from 390 to 750 nm, and its place is only rough.", "r²SCAN misplaces the f levels of La, so the transitions from or to them are unreliable.", "The lowest plasmon is taken as the first energy at which ε₁ rises through zero with an ε₂ under 2, or under 5 if that zero is sharp. The strongest peak of energy loss can lie far higher. Over 8 eV ε₁ often grazes zero, so the plasmon can be many eV wide, and another zero could have counted. Its energy hasn't been tested against measurement."], "structure": {"cell": {"a": 4.343, "c": 10.252}, "sites": [["La", "2g", 0, 0.5, 0.2451], ["Pt", "1a", 0, 0, 0], ["Pt", "1b", 0.5, 0.5, 0], ["Pt", "2g", 0, 0.5, 0.6458], ["In", "1c", 0.5, 0.5, 0.5], ["Si", "1d", 0, 0, 0.5], ["Si", "2g", 0, 0.5, 0.8794]], "relaxed_in": "r²SCAN", "starting_structure": "a calculated one from the Alexandria database"}, "values": {"unscreened_plasma_energy_of_free_electrons_eV": 4.33, "least_unscreened_plasma_energy_over_polarisations_eV": 2.28, "polarisation_of_plasmon_and_onset": "across c", "lowest_plasmon_eV": 14.76, "interband_onset_eV": null, "reflectance_percent": {"450 nm": 44, "550 nm": 41, "633 nm": 50, "650 nm": 53}, "permittivity_at_633_nm": {"ε1": -2.5, "ε2": 11}, "dip_in_reflectance": {"wavelength_nm": 540, "reflectance_percent": 41}, "interband_ε2": {"0.5 eV": 71, "0.75 eV": 52, "1 eV": 27, "1.25 eV": 18, "1.5 eV": 15, "2 eV": 11, "3 eV": 8.0, "5 eV": 8.1}, "plasmonic_quality_−ε1/ε2_at_633_nm": 0.22, "colour_CIELAB": {"L*": 73, "a*": 2, "b*": 0, "C*": 2}, "sunlight_absorbed_by_an_opaque_piece_percent": 42, "daylight_through_a_10_nm_film_percent": 36, "width_of_hyperbolic_range_eV": 0.0, "absorption_of_a_small_sphere_in_water_um2_per_um3": {"400 to 700 nm": 22, "700 to 1350 nm": 7.2}, "mean_interband_ε2_from_800_to_2500_nm": 34}, "ground_state": {"method": "r²SCAN", "program": "dft", "energy_above_hull_meV_per_atom": 53, "magnetic_order": "none"}, "notes_on_the_results": {"notes": ["The free electrons' plasma energy is 4.33 eV (5.1 across c and 2.3 along c). The plasmon is given for light polarised across c, where the crystal conducts best. That polarisation's ε₁ first rises through zero at 2.02 eV, but with an ε₂ of 12 that is too damped to count as a plasmon. The lowest zero that is sharp, or has little loss, is the plasmon at 14.76 eV.", "Up to 8 eV, the mean ε₂ of the transitions between bands has local peaks of 15 at 2.4 eV and 9.9 at 4.5 eV. For light polarised across c, the ε₂ of the transitions between bands is already over 1 at 0.3 eV, the lowest energy that is looked at, so no onset is given. A clear window, in which it stays under 1 just above the plasmon, is looked for only where the plasmon lies under 5 eV.", "At 633 nm, depending on the polarisation, it reflects 48% across c and 55% along c, a contrast of 7 points.", "Between 0.5 and 5 eV, a small sphere of it in water absorbs with its most prominent peak at 2.16 eV, where its cross-section for each volume is 20 μm² per μm³ and ε is −1.4 + 8.0i for the polarisation that absorbs most. By 5 eV that cross-section has risen further, to 50. The sphere's plasmon needs ε₁ near −3.5 and a small ε₂.", "From 5.53 eV to 6.57 eV, ε₁ is negative for one polarisation and positive for another, and that is the widest of several such stretches. But to count as hyperbolic it has to be larger in size than ε₂ in both, and no such range is 0.05 eV wide. Within that stretch it comes nearest at 6.07 eV, where ε is 2.2 + 8.4i across c and −2.3 + 9.0i along c."]}, "run_times": {"this_property": ["r²SCAN single point with independent-particle optics (10 atoms, 294 k-points, 147-point k-mesh for the optics, 164 bands, k·p interpolation between the k-points): 95 s on 4 vCPUs (AMD EPYC)."]}}